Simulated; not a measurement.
{"formula": "CdSnP2", "space_group": "I-42d", "property": "the electronic permittivity and Born charges in a chosen functional, on the same structure", "method": {"name": "the electrons' response, starting from the crystal as relaxed in r²SCAN+rVV10", "program": "our DFT code", "settings": {"functional": "r2scan"}, "run_in": "r²SCAN", "as_run": ["Our DFT code calculated the response to a field by perturbation theory in r²SCAN, on the structure from r²SCAN+rVV10."], "by_quantity": ["birefringence: r²SCAN, on the structure from r²SCAN+rVV10, of the electrons alone, at long wavelengths; in size", "electronic permittivity: r²SCAN, on the structure from r²SCAN+rVV10", "refractive index: r²SCAN, on the structure from r²SCAN+rVV10, of the electrons alone, at long wavelengths"], "in_general": "Perturbation theory in the chosen functional, with no U, gives the electrons' response to a uniform field, with local fields and exchange and correlation. The structure and magnetic order stay the ground state's, so a difference between functionals is the electrons' alone. Against about 20 crystals' measurements, the mean permittivity in PBEsol was typically 10% high, in r²SCAN 4% high and in HSE06 2% off, more at narrow gaps. Our DFT code, or in a repeat VASP, gives the permittivity and the Born charges, and our own scripts impose the crystal's symmetry and the charges' sum rule, and take square roots for the indices."}, "notes": ["Our DFT code calculated the response to a field by perturbation theory in r²SCAN, on the structure from r²SCAN+rVV10."], "structure": {"cell": {"a": 5.911, "c": 11.551}, "sites": [["Cd", "4a", 0, 0, 0], ["Sn", "4b", 0, 0, 0.5], ["P", "8d", 0.2571, 0.25, 0.125]], "relaxed_in": "r²SCAN+rVV10", "starting_structure": "a calculated one from the Materials Project"}, "values": {"electronic_permittivity_in_r²SCAN": 10.62, "refractive_index_in_r²SCAN": 3.259, "birefringence_in_r²SCAN": 0.045}, "notes_on_the_results": {"notes": ["Electronic permittivity ε∞, with the ions held: 10.52 in the plane of a and b and 10.82 along c, with a mean of 10.62. Well below the gap and above the vibrations, the mean gives a refractive index of 3.259, and the birefringence is 0.045, with the higher index for a field along c.", "Born charges in e, as means over directions: Cd +2.05, Sn +2.68, P −2.37 (principal values −2.63, −2.26 and −2.21)."]}, "run_times": {"this_calculation": ["Our DFT code, r²SCAN single point (8 atoms, 147 k-points): 7 s on 4 vCPUs (Intel Xeon).", "Our DFT code, r²SCAN DFPT permittivity and Born charges with their ground state, 2 runs (8 atoms): 2.6 min (147 k-points, 256-point k-mesh for the field's response in a reduced basis) and 11 min (432 k-points, 1,512-point non-uniform k-mesh for the field's response in a reduced basis) on 16 vCPUs (Intel Xeon).", "Together these used 3.8 vCPU-hours."]}}